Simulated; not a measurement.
{"property": "adsorption energy", "adsorbate": "NH3", "adsorbate_name": "ammonia", "adsorbate_formula": "H3N", "surface": "TiN(111), with a full layer of O in the places of the next N, and H on one O in three", "series": ["Adsorption of the hydrides of C, N, O and F on TiN(111), with a full layer of O in the places of the next N, and H on one O in three, changing the element", "Adsorption of the hydrides of group 15 on TiN(111), with a full layer of O in the places of the next N, and H on one O in three, changing the element", "Adsorption of ammonia and the methylamines on TiN(111), with a full layer of O in the places of the next N, and H on one O in three, changing the number of methyl groups", "Adsorption of ammonia and the primary amines, RNH2, on TiN(111), with a full layer of O in the places of the next N, and H on one O in three, changing the group R", "Adsorption of NHx on TiN(111), with a full layer of O in the places of the next N, and H on one O in three, changing the number of H", "Adsorption of NH3 on the metals, nitrides and oxides that meet in selective deposition, changing the surface", "Adsorption of NH3 on TiN(111), changing how the surface is ended"], "definition": "The energy of the slab with one adsorbate, less those of the relaxed clean slab and the free adsorbate, so that a negative one means binding. It has no zero-point, thermal or spin–orbit term.", "method": "Plane-wave PAW DFT, with a dipole correction and Gaussian smearing of 0.2 eV, extrapolated to none. r²SCAN+rVV10 relaxed the slabs at a cutoff of 570 eV with a shifted 2×2 mesh, and their energies are single points with a shifted 3×3 mesh. rev-vdW-DF2 and vdW-DF2 each relaxed the lowest structure and its references again, with no search of its own (so a looser form may be lower in it) and with the slab scaled to its own lattice, at 510 eV (570 for vdW-DF2). The free adsorbate is in a box, at Γ with 0.01 eV of smearing. The DFT code's cutoffs are the middle of a smooth edge, and its single points have its search for lower electronic states. The slab's runs have no spin.", "slab": "The slab was cut from the bulk crystal, with 7 atomic layers, of which 4 are Ti. The lowest 3 are held at the bulk's places. A held layer of O covers its back. Its cell has 48 Ti, 36 N, 24 O and 4 H, and one adsorbate on one side, which is 1.08 per nm².", "search": "The learned potential PET-MAD with D3 and another learned potential proposed poses from 208 starts and 48 further moves. DFT took a few steps in 10 trials, and went on to relax 4. The search was for the whole molecule, and didn't look for its reactions, whose products may lie much lower. Starts were put in contact, so a barrier may lie between the gas and a structure here.", "known_errors": "This sort of face wasn't checked against measurements. On others r²SCAN+rVV10 mostly bound small adsorbates too strongly, with mean errors of 23% for atoms, radicals and CO on bare metals, 31% for other molecules there and 41% on bare conducting compounds. Against the RPA on its own structures, on Cu, Ru, Mo and TiN, r²SCAN+rVV10 bound molecules more strongly by 0.42 eV on average (44%, in 38 cases), and atoms and radicals by 0.45 eV (12%, in 17). rev-vdW-DF2 did so by 21% and 13%. In 70 random cases, two searches that were at least as thorough as this one differed by over 0.05 eV in five (by up to 1.2 eV, or about 50%), and in a sixth only one of them found a minimum with the molecule whole. So a lower structure is missed in a few per cent or more. In 25 cases, 1.3 to 2 times the area moved the energy by 0.02 eV on average (1%), and 0.19 at most. On ten metallic faces two more held layers moved CO's and O's energies by 0.06 eV on average (2%), and by 0.13 at most.", "notes": ["The full, ordered layer is an idealised ending."], "adsorption_energy_eV": {"r²SCAN+rVV10": -0.71, "rev-vdW-DF2": -0.69, "vdW-DF2": -0.58}, "agreement": "The 3 functionals agree on the sign. They span 0.13 eV, or 18% of r²SCAN+rVV10's value.", "log10_of_the_desorption_rate_per_s": {"about": "Only an estimate, which takes the binding energy for the barrier. Its prefactor of 1e15 per second is assumed, and could be off by two or three powers of ten. Each 0.1 eV of error in the energy is about another, and r²SCAN+rVV10 mostly binds too strongly, so the true rate is probably higher, and may lie outside the range. A reaction may come first.", "150 °C": {"r²SCAN+rVV10": 7, "range_over_the_functionals": [7, 8]}, "300 °C": {"r²SCAN+rVV10": 9, "range_over_the_functionals": [9, 10]}}, "in_r²SCAN+rVV10": {"geometry": {"about": "A bond here is a distance within 0.4 Å of the sum of two covalent radii, or 0.3 Å with H.", "binding": "No atom of it is within bonding distance of the surface. It accepts 1 hydrogen bond.", "hydrogen_bonds_ang": [{"surface O–H···N": 1.57}], "height_of_its_lowest_N_over_the_outermost_O_ang": 2.27, "its_most_changed_bonds_free_and_adsorbed_ang": {"N–H": [[1.013, 1.016], [1.013, 1.016], [1.013, 1.011]]}, "largest_move_in_the_slab_but_for_H_ang": {"Ti": 0.04}, "shortest_distance_to_its_periodic_images_ang": 8.96}, "parts_of_the_energy_eV": {"straining_the_slab": 0.2, "straining_the_adsorbate": 0.01, "joining_the_two_in_those_shapes": -0.92}, "rVV10's_term_within_the_whole_eV": -0.13, "bader_charges_e": {"net_on_the_adsorbate's_atoms": 0.09, "at_its_closest_bonds_before_and_after": {"surface H (which had bonds to 1 O)": [0.61, 0.63], "adsorbate N (which had bonds to 3 H)": [-1.05, -1.11]}}, "dipole_of_the_free_adsorbate_debye": 1.5, "work_function_clean_and_covered_eV": [3.53, 2.91], "vibrations": {"about": "Harmonic and unscaled. The slab is fixed. Modes against the surface are rough, and those under 100 cm⁻¹ aren't listed.", "free_per_cm": [3594, 3594, 3467, 1668, 1667, 1039], "adsorbed_per_cm": [3609, 3546, 3437, 1660, 1617, 1122, 545, 522, 261, 121, 112], "change_of_zero_point_energy_on_adsorption_eV": 0.1}, "structure": {"about": "In Å, from the slab's nearest atom, with z along the outward normal.", "cell_ang": [[10.347, 0.0, 0.0], [-5.174, 8.961, 0.0], [0.0, 0.0, 27.0]], "adsorbate": ["N -0.48 -0.83 1.24", "H -0.36 -0.58 2.21", "H -1.47 -0.94 1.03", "H -0.05 -1.73 1.06"], "nearest_atoms_of_the_slab": ["H 0.00 0.00 0.00", "O -2.42 -1.23 -1.05", "O 0.15 -2.71 -1.05", "O 0.15 0.26 -0.99", "Ti -1.63 0.28 -2.10", "Ti 1.06 -1.27 -2.10", "O 2.74 -1.23 -1.07", "O -2.43 1.76 -1.07", "Ti -1.53 -2.65 -2.09", "H -2.45 -4.25 0.00"]}}, "as_the_other_functionals_relaxed_it": {"rev-vdW-DF2": {"lattice_longer_by_percent": 0.1, "distance_from_its_H_to_O_ang": 2.33}, "vdW-DF2": {"lattice_longer_by_percent": 2.5, "distance_from_its_H_to_O_ang": 2.5}}, "orbital_levels_from_the_vacuum_eV": {"about": "An empty level within 1.2 eV of the vacuum is left out.", "r²SCAN+rVV10": {"free_adsorbate": {"highest_filled": -6.49}}}, "runs_below": "They are those on the slab with its adsorbate, and any that ran out of memory. The references' had like inputs, and are left out with their warnings. The first steps were stopped after six on purpose, which the DFT code can call a failure.", "run_times": ["relaxations with a learned potential, and not DFT (116 atoms): 12 s on one shared H100.", "search for poses with the learned potential PET-MAD-S 1.6.0 and D3 (116 atoms): 1,275 s on 16 vCPUs (AMD EPYC).", "r²SCAN+rVV10 first steps from several poses in the DFT code, 3 runs (116 atoms): 349 to 897 s each on 8 vCPUs (AMD EPYC).", "r²SCAN+rVV10 relaxation, 3 runs (116 atoms): 96 to 341 s each on 8 vCPUs (AMD EPYC).", "r²SCAN+rVV10 forces at displaced structures, for vibrations, in the DFT code (116 atoms): 1,732 s on 8 vCPUs (AMD EPYC).", "r²SCAN+rVV10 single point, 2 runs (116 atoms): 337 to 625 s each on 8 vCPUs (AMD EPYC, Intel Xeon).", "rev-vdW-DF2 relaxation (116 atoms): 177 s on 8 vCPUs (AMD EPYC).", "rev-vdW-DF2 single point (116 atoms): 118 s on 8 vCPUs (AMD EPYC).", "vdW-DF2 relaxation (116 atoms): 420 s on 8 vCPUs (AMD EPYC).", "vdW-DF2 single point (116 atoms): 104 s on 8 vCPUs (AMD EPYC)."]}